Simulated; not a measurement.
{"title": "HF replacing OSi(CH₃)₃ on (*O)₃Si(OSi(CH₃)₃), with NH₃ as the proton's relay, on amorphous SiO₂ with 2.1 OSiMe₃ and 2.1 OH per nm², at site 1", "sort": "exchange of an end group", "process": "chemical etching, by neutral molecules or atoms in a vacuum, with no ions, light or solvent", "equation": "(*O)₃Si(OSi(CH₃)₃) + HF(g) + NH₃(g) → (*O)₃SiF + NH₃(g) + Si(CH₃)₃(OH)(g)", "notation": "A star marks an atom that is bound to the rest of the solid, a dot a dangling bond, and (g) one molecule or atom in the gas.", "surface": "amorphous SiO₂ with 2.1 OSiMe₃ and 2.1 OH per nm². The values are those of this slab's site 1 alone, and a glass's other sites can differ widely, even with the same formula.", "molecules": ["HF, hydrogen fluoride", "NH₃, ammonia"], "series": [{"series": "A molecule breaks one of a surface atom's bonds (the etchant: HF; the surface: amorphous SiO₂ with 2.1 OSiMe₃ and 2.1 OH per nm²; the site: 1; the bond: to OSi(CH₃)₃; the atom's end groups: (OSi(CH₃)₃); the atom's bonds to the solid: 3)", "what_changes": "the proton's relay", "here": "NH₃"}], "method": {"slab": "The slab was cut from a glass that the learned potential PET-MAD-S 1.6 quenched from the melt, and that r²SCAN+rVV10 relaxed to zero stress. Its lower part is held, and the cut bonds there are capped with H or OH. That potential chose which silanols to condense, and annealed the top, and r²SCAN+rVV10 then chose among several forms. SiMe₃ took the place of H in half of the silanols. For this record DFT relaxed all but the 34 held atoms of the slab's 137 (Si₃₂C₉H₃₆O₆₀), in a periodic cell of 12.05 by 12.04 Å at 91° (1.45 nm²) that is 30 Å high. The cell's sides and the held atoms' places were set beforehand, with our DFT code, another plane-wave PAW code.", "dft": "Plane-wave PAW DFT in VASP 6.6.1, with a cutoff of 500 eV, the Γ point alone, Gaussian smearing of 0.01 eV and a dipole correction. Each gas is one molecule in a box, at the same cutoff. The PAW datasets are VASP's C_GW_new, F_GW_new, H_GW, N_GW_new, O_GW_new and Si, whose projectors are applied in real space on slabs. Structures were converged on r²SCAN+rVV10's own forces, to 0.03 eV/Å unless a doubt says otherwise, by our optimiser, in which a learned potential only chooses the next point. Each energy is then a single point from a fresh start, with its total moment held at a whole number. Where a closed shell on a slab had orbitals that polarise easily, or a narrow gap, a start with opposed moments was tried too, and a triplet if that won, if the gap was narrow or, in r²SCAN+rVV10, if one atom had filled and empty levels close together. A molecule with a small gap was tried at other total moments. Other methods began from r²SCAN+rVV10's moments, and on a slab kept an open shell's total. The lowest state is given, and that search can miss a lower one. The values in HSE06-D3(BJ), rev-vdW-DF2 and RPBE are such single points on r²SCAN+rVV10's structures, and not those methods' own minima or saddles. RPBE has no dispersion term, so can put a state that dispersion binds, as it does a large adsorbed molecule, far too high. Short launches in RPBE start each run, seed its spins, and print the charges of r²SCAN+rVV10's orbitals, which they then hold still. Their energies and forces, of which VASP can warn, aren't used. HSE06's exact exchange is on VASP's coarser grid (PRECFOCK = Fast), which by an estimate puts about 1% of such cases off by 0.02 to 0.05 eV, or over 10% of a small value.", "search": "Paths were searched with the potential PET-MAD (PET-MAD-S 1.6, learned from r²SCAN without spin), with D3(BJ) added. From 1 choice of reacting atoms it relaxed 179 poses with the bonds half made, tried to climb from 27 of them to saddles, and drove the bonds from 16 other starts, and found 13 paths, repeats included. 6 of the lowest paths were then tried in DFT. The record gives one that runs downhill from the gas if there is one, and otherwise the lowest, preferring those without side reactions. Each saddle has a negative curvature in DFT, and was followed down on both sides. A lower path, or another reaction altogether, may exist. Any barrier between the gas and the path's start wasn't searched for in DFT. Beside those counts, a second search from 40 new starts, with another learned potential, offered DFT two further paths. The path that is given came from it. The lowest product was also sought by a second search, from new starts. Adsorbed forms were then sought again, by 234 relaxations on PET-MAD, this time also keeping those in which a proton passes to a base. DFT relaxed 1 of the new forms, which gave the adsorbed complex.", "clusters": "A value “on a cluster” is the slab's in HSE06-D3(BJ), plus the named method's less HSE06-D3(BJ)'s on C3H18FNO7Si4, which is cut from each structure around the reacting atoms, with H on its 5 cut bonds. A gas is its own cluster. Those runs are PySCF's, all-electron and scalar-relativistic (X2C), with density fitting and no counterpoise correction. The functionals are in x2c-TZVPPall with added diffuse functions, and the VV10 and rVV10 terms are evaluated on densities that were converged without them. Whatever the cluster leaves out, such as most of a molecule's binding by dispersion, stays the hybrid's. In six steps of deposition, ωB97M-V's values on a cluster lay a mean 0.07 eV (6%) from its values on the whole slab in our DFT code, mostly binding more, and 0.19 eV (25%) for one adsorption.", "zero_point_terms": "They are harmonic, from the vibrations of 12 atoms at and around the reacting bonds, with all the others held. DFT's are from central differences of 0.03 Å, which soften the turning of an X–H, so that a free H₂'s or HF's reads up to about 200i cm⁻¹. None is given for a value whose free molecule isn't wholly among those atoms. "}, "known_errors": ["Where 17 saddles from the same search were set against experiments, mostly for small molecules on silicon and metals, r²SCAN+rVV10's energy from the gas was off by 0.38 eV on average (70% of their mean size), and too low in 16. Against seven measured activation energies of eliminations from silanes, halodisilanes and germanes in the gas, r²SCAN+rVV10 with zero-point terms was off by 0.18 eV on average (8%), and missed our mark on the changes between like reactions (0.28 eV off, or about 100% of their mean size). On those molecules ωB97M-V (7%) and CCSD(T) (5%) met our marks. The highest step of one atom's removal didn't predict the measured activation energies of eight whole etches of Si and SiO₂, and missed our mark. Three of those, all by halogens or their atoms, had a stage for which no path to a stable product was found, and the other five were off by 0.8 eV on average (about 80%). These checks, and any counts of repeated searches, are from calculations in our DFT code, another code. The quickest 26 of 28 steps that were searched afresh in both codes had the same sort of outcome, though in one a search found only a part of the path. Their r²SCAN+rVV10 barriers and other energies differed by a mean 0.018 eV (under 2%), and by at most 0.05 eV but for two reaction energies (0.13 and 0.28 eV), whose searches probably found different products. The other 2 weren't compared.", "In a random 44 steps with a whole barrier, a harder search from another seed moved that by a mean 0.04 eV (3%), and lowered no highest saddle by over 0.05 eV, but in two it found only a barrier 0.3 or 0.5 eV (5 or 48%) higher. Of eight with a partial or stray path, it lowered one by 1.05 eV (75% of those barriers' mean). Of 11 with no barrier, it gave a saddle in one. ", "Energies are electronic ones, extrapolated to no smearing, with no zero-point, thermal or entropy terms and no spin–orbit coupling. They hold for this slab and coverage, and the slab's size wasn't varied for this case.", "A lower adsorbed form may still lie nearby. "], "doubts": ["This is one patch of 1.5 nm² of one glass, whose sites differ from each other and from other patches'. It has strained small rings, and hollows about 5 Å deep.", "Some of these results are doubtful; see the notes after them."], "reacting_bonds": {"mechanism_searched": "The reacting Si atom gains F, and the O atom from which it parts gains H. The proton goes by way of NH₃, which takes it and gives up one of its own.", "site_and_mechanism": "by a relay", "bonds_to_form": ["Si79–F138", "N140–H139", "O96–H141"], "bonds_to_break": ["F138–H139", "N140–H141", "Si79–O96"]}, "outcome": "Three saddles were found on the path. The step's largest rise is from intermediate 2 to the products apart.", "values": [{"quantity": "barrier, for a part of the step", "definition": "The energy of saddle 3 less that of intermediate 2. It's the path's largest rise from a minimum to a later saddle. Each method takes its own largest such value, among the sound states that it calculated, so in rev-vdW-DF2 and RPBE it's from intermediate 2 to saddle 2.", "eV": {"r²SCAN+rVV10": 1.23, "HSE06-D3(BJ)": 1.34, "rev-vdW-DF2": 1.13, "RPBE": 1.42, "ωB97M-V on a cluster": 1.31}}, {"quantity": "saddle's energy from the gas, for a part of the step", "definition": "The energy of saddle 3 less that of the reactants apart. It's negative where the saddle lies below the gas's level. Each method takes its own largest such value, among the sound states that it calculated, so in rev-vdW-DF2 and RPBE it's from the reactants apart to saddle 2.", "eV": {"r²SCAN+rVV10": -0.73, "HSE06-D3(BJ)": -0.43, "rev-vdW-DF2": -0.59, "RPBE": 0.76, "ωB97M-V on a cluster": -0.45}}, {"quantity": "reverse barrier, for a part of the step", "definition": "The energy of saddle 1 less that of intermediate 2. It's the largest such rise on the way back from the path's end. Each method takes its own largest such value, among the sound states that it calculated, so in RPBE it's from the path's end to saddle 2.", "eV": {"r²SCAN+rVV10": 0.84, "HSE06-D3(BJ)": 0.8, "rev-vdW-DF2": 0.67, "RPBE": 1.27, "ωB97M-V on a cluster": 0.81}}, {"quantity": "largest rise", "definition": "Each method's own largest rise from one state to a later one, between the reactants and the products, among the states that it calculated. In r²SCAN+rVV10 it's from intermediate 2 to the products apart.", "eV": {"r²SCAN+rVV10": 1.98, "HSE06-D3(BJ)": 1.97, "rev-vdW-DF2": 1.78, "RPBE": 1.42, "ωB97M-V on a cluster": 1.89}, "agreement": "The slab's 3 methods with dispersion span 0.20 eV, or 10% of r²SCAN+rVV10's value."}, {"quantity": "adsorption energy", "definition": "The energy of the adsorbed complex less that of the reactants apart. It's negative where the gas binds, before it reacts. Only places near the reacting sites were searched.", "eV": {"r²SCAN+rVV10": -1.55, "HSE06-D3(BJ)": -1.41, "rev-vdW-DF2": -1.46, "RPBE": -0.42, "ωB97M-V on a cluster": -1.31}}, {"quantity": "reaction energy", "definition": "The energy of the products apart less that of the reactants apart. It's negative where the step releases energy. The surface after was relaxed from this path's end, and may not be in its lowest form.", "eV": {"r²SCAN+rVV10": 0.02, "HSE06-D3(BJ)": 0.19, "rev-vdW-DF2": 0.06, "RPBE": -0.69, "ωB97M-V on a cluster": 0.14}, "agreement": "The slab's 3 methods with dispersion agree on the sign, and span 0.17 eV."}, {"quantity": "reaction energy before anything leaves", "definition": "The energy of the path's end less that of the reactants apart.", "eV": {"r²SCAN+rVV10": -0.78, "HSE06-D3(BJ)": -0.59, "rev-vdW-DF2": -0.65, "RPBE": -0.51, "ωB97M-V on a cluster": -0.63}}, {"quantity": "desorption energy of what leaves", "definition": "The energy of the products apart less that of the path's end. It includes the surface's relaxation afterwards, and no barrier to it was searched for.", "eV": {"r²SCAN+rVV10": 0.8, "HSE06-D3(BJ)": 0.79, "rev-vdW-DF2": 0.71, "RPBE": -0.18, "ωB97M-V on a cluster": 0.77}, "agreement": "The slab's 3 methods with dispersion agree on the sign, and span 0.09 eV, or 11% of r²SCAN+rVV10's value. RPBE, without dispersion, has the opposite sign to r²SCAN+rVV10."}], "notes": ["Where two minima follow each other on the path, the saddle between them wasn't located. They can differ in conformation or in bonding.", "A separate search over sites and conformers found no product of this equation alone that lies more than 0.05 eV below this path's.", "No rate is given, since the barrier or the vibrations that were calculated don't support one."], "states": {"about": "All of these are r²SCAN+rVV10's, unless a key names another method. An atom's number is its place in the cell, and a bonded neighbour is any atom within about 1.3 times the sum of the covalent radii, which at a saddle can be a mere contact. Energies count from the surface before the step, with any arriving gas far away. An imaginary wavenumber is from DFT's curvature along a direction that the optimiser's model gave, so its size is roughly a lower limit. Stiff vibrations are the harmonic ones above 1300 cm⁻¹, of the atoms around the reacting bonds alone. A slab's gap and edges are those of the whole thin slab at its k-points, surface states and underside included, so they aren't the material's own. Where a molecule has no bound empty level, its LUMO is a state of its box. The dipole is the whole cell's, and is positive where its positive end is on top. Bader's charges are from VASP's smooth valence density, in basins that critic2 found, and in tests lay up to 0.23 e from those of our DFT code (about 6% of Si's, and 10% of H's). ", "in_order": [{"state": "the surface before the step", "is": "a minimum", "lengths_Å": {"Si79–O96": 1.59}, "bonded_neighbours_Å": {"Si79": "O96 1.59, O70 1.61, O80 1.65, O68 1.65", "O96": "Si79 1.59, Si97 1.66"}, "bader_charges_e": {"Si79": 3.23, "O96": -1.63}, "gap_eV": {"r²SCAN+rVV10": 5.6, "HSE06-D3(BJ)": 6.5}, "band_edges_from_the_vacuum_eV": {"r²SCAN+rVV10": {"highest_filled": -7.0, "lowest_empty": -1.4}, "HSE06-D3(BJ)": {"highest_filled": -7.68, "lowest_empty": -1.18}}, "dipole_e_Å": -0.09, "angles_deg": {"Si79–O96–Si97": 143}}, {"state": "the first arriving gas", "is": "a molecule of HF", "lengths_Å": {"F138–H139": 0.92}, "stiff_vibrations_per_cm": [4055], "bonded_neighbours_Å": {"F138": "H139 0.92", "H139": "F138 0.92"}, "bader_charges_e": {"F138": -0.77, "H139": 0.77}, "homo_lumo_gap_eV": {"r²SCAN+rVV10": 9.72, "HSE06-D3(BJ)": 10.73}}, {"state": "the second arriving gas", "is": "a molecule of NH₃", "lengths_Å": {"N140–H141": 1.01}, "stiff_vibrations_per_cm": [1663, 1665, 3449, 3570, 3574], "bonded_neighbours_Å": {"N140": "H142 1.01, H141 1.01, H143 1.01", "H141": "N140 1.01"}, "bader_charges_e": {"N140": -1.23, "H141": 0.41}, "homo_lumo_gap_eV": {"r²SCAN+rVV10": 6.21, "HSE06-D3(BJ)": 6.75}}, {"state": "the adsorbed complex", "is": "a minimum off the path, the lowest that was found with the gas whole, which may lie at another site", "energy_eV": -1.55, "lengths_Å": {"N140–H139": 1.35, "F138–H139": 1.09, "N140–H141": 1.02, "F138–H93": 1.62, "H143–O63": 2.05}, "stiff_vibrations_per_cm": [1377, 1397, 1552, 1648, 1675, 3403, 3505, 3544], "bonded_neighbours_Å": {"O63": "Si48 1.63, Si74 1.66", "H93": "O92 0.99", "F138": "H139 1.09", "H139": "F138 1.09, N140 1.35", "N140": "H141 1.02, H142 1.02, H143 1.02, H139 1.35", "H141": "N140 1.02", "H143": "N140 1.02"}, "bader_charges_e": {"O63": -1.62, "H93": 0.72, "F138": -0.8, "H139": 0.67, "N140": -1.29, "H141": 0.48, "H143": 0.47, "sum over the atoms from the gas": 0.01}, "gap_eV": {"r²SCAN+rVV10": 5.49, "HSE06-D3(BJ)": 6.4}, "dipole_e_Å": -0.2}, {"state": "the path's start", "is": "a minimum", "energy_eV": -1.31, "lengths_Å": {"Si79–F138": 3.87, "N140–H139": 1.51, "O96–H141": 5.75, "F138–H139": 1.01, "N140–H141": 1.02, "Si79–O96": 1.59}, "stiff_vibrations_per_cm": [1662, 1674, 2460, 3392, 3494, 3526], "bonded_neighbours_Å": {"Si79": "O96 1.59, O70 1.62, O80 1.65, O68 1.65", "O96": "Si79 1.59, Si97 1.66", "F138": "H139 1.01", "H139": "F138 1.01", "N140": "H143 1.02, H141 1.02, H142 1.02", "H141": "N140 1.02"}, "bader_charges_e": {"Si79": 3.24, "O96": -1.63, "F138": -0.82, "H139": 0.71, "N140": -1.32, "H141": 0.47, "sum over the atoms from the gas": -0.02}, "gap_eV": {"r²SCAN+rVV10": 5.18, "HSE06-D3(BJ)": 6.07}, "dipole_e_Å": -0.29}, {"state": "saddle 1", "is": "a saddle", "energy_eV": -1.12, "lengths_Å": {"Si79–F138": 3.65, "N140–H139": 1.32, "O96–H141": 5.11, "F138–H139": 1.11, "N140–H141": 1.02, "Si79–O96": 1.6}, "angles_deg": {"H139–F138–Si79": 123, "O96–Si79–F138": 80, "F138–H139–N140": 176, "H141–N140–H139": 107, "N140–H141–O96": 89, "Si79–O96–H141": 80}, "stiff_vibrations_per_cm": [1373, 1406, 1463, 1661, 1682, 3321, 3480, 3544], "bonded_neighbours_Å": {"Si79": "O96 1.60, O70 1.61, O80 1.63, O68 1.66", "O96": "Si79 1.60, Si97 1.66", "F138": "H139 1.11", "H139": "F138 1.11, N140 1.32", "N140": "H143 1.02, H141 1.02, H142 1.03, H139 1.32", "H141": "N140 1.02"}, "bader_charges_e": {"Si79": 3.24, "O96": -1.64, "F138": -0.8, "H139": 0.66, "N140": -1.3, "H141": 0.48}, "gap_eV": {"r²SCAN+rVV10": 5.41, "HSE06-D3(BJ)": 6.3}, "dipole_e_Å": -0.13}, {"state": "intermediate 1", "is": "a minimum", "energy_eV": -1.5, "lengths_Å": {"Si79–F138": 3.52, "N140–H139": 1.04, "O96–H141": 4.9, "F138–H139": 1.74, "N140–H141": 1.03, "Si79–O96": 1.61}, "other_bonds_since_the_reactants": "Si75–F138 formed"}, {"state": "intermediate 2", "is": "a minimum", "energy_eV": -1.96, "lengths_Å": {"Si79–F138": 3.49, "N140–H139": 1.07, "O96–H141": 1.86, "F138–H139": 2.81, "N140–H141": 1.03, "Si79–O96": 1.63}, "bonded_neighbours_Å": {"Si79": "O68 1.61, O70 1.62, O96 1.63, O80 1.63", "O96": "Si79 1.63, Si97 1.67", "F138": "Si62 1.63", "H139": "N140 1.07", "N140": "H143 1.02, H142 1.03, H141 1.03, H139 1.07", "H141": "N140 1.03"}, "bader_charges_e": {"Si79": 3.23, "O96": -1.63, "F138": -0.86, "H139": 0.58, "N140": -1.38, "H141": 0.55}, "gap_eV": {"r²SCAN+rVV10": 5.77, "HSE06-D3(BJ)": 6.67}, "dipole_e_Å": 0.58, "other_bonds_since_the_reactants": "Si62–F138 formed"}, {"state": "saddle 2", "is": "a saddle", "energy_eV": -0.74, "lengths_Å": {"Si79–F138": 1.86, "N140–H139": 1.03, "O96–H141": 1.83, "F138–H139": 2.05, "N140–H141": 1.04, "Si79–O96": 1.67}, "angles_deg": {"H139–F138–Si79": 121, "O96–Si79–F138": 84, "F138–H139–N140": 110, "H141–N140–H139": 105, "N140–H141–O96": 164, "Si79–O96–H141": 107}, "bonded_neighbours_Å": {"Si79": "O96 1.67, O70 1.68, O80 1.69, O68 1.69, F138 1.86", "O96": "Si97 1.66, Si79 1.67", "F138": "Si79 1.86, Si62 2.26", "H139": "N140 1.03", "N140": "H143 1.02, H142 1.03, H139 1.03, H141 1.04", "H141": "N140 1.04"}, "bader_charges_e": {"Si79": 3.25, "O96": -1.62, "F138": -0.87, "H139": 0.57, "N140": -1.31, "H141": 0.58}, "gap_eV": {"r²SCAN+rVV10": 5.51, "HSE06-D3(BJ)": 6.45}, "dipole_e_Å": 0.24, "other_bonds_since_the_reactants": "Si62–F138 formed"}, {"state": "intermediate 3", "is": "a minimum", "energy_eV": -0.75, "lengths_Å": {"Si79–F138": 1.8, "N140–H139": 1.02, "O96–H141": 1.83, "F138–H139": 2.06, "N140–H141": 1.04, "Si79–O96": 1.68}}, {"state": "intermediate 4", "is": "a minimum", "energy_eV": -0.74, "lengths_Å": {"Si79–F138": 1.65, "N140–H139": 1.02, "O96–H141": 1.44, "F138–H139": 2.31, "N140–H141": 1.12, "Si79–O96": 1.8}}, {"state": "saddle 3", "is": "a saddle", "energy_eV": -0.73, "lengths_Å": {"Si79–F138": 1.64, "N140–H139": 1.02, "O96–H141": 1.24, "F138–H139": 2.36, "N140–H141": 1.26, "Si79–O96": 1.86}, "angles_deg": {"H139–F138–Si79": 130, "O96–Si79–F138": 82, "F138–H139–N140": 89, "H141–N140–H139": 106, "N140–H141–O96": 175, "Si79–O96–H141": 110}, "imaginary_wavenumber_per_cm": 355, "stiff_vibrations_per_cm": [1305, 1442, 1606, 1659, 1709, 3367, 3494, 3563], "bonded_neighbours_Å": {"Si79": "O70 1.63, O80 1.69, O68 1.76, O96 1.86, F138 1.64", "O96": "H141 1.24, Si97 1.66, Si79 1.86", "F138": "Si79 1.64", "H139": "N140 1.02", "N140": "H143 1.01, H139 1.02, H142 1.02, H141 1.26", "H141": "O96 1.24, N140 1.26"}, "bader_charges_e": {"Si79": 3.27, "O96": -1.55, "F138": -0.86, "H139": 0.51, "N140": -1.29, "H141": 0.61}, "gap_eV": {"r²SCAN+rVV10": 5.62, "HSE06-D3(BJ)": 6.33}, "dipole_e_Å": 0.6}, {"state": "intermediate 5", "is": "a minimum", "energy_eV": -0.76, "lengths_Å": {"Si79–F138": 1.62, "N140–H139": 1.02, "O96–H141": 1.04, "F138–H139": 2.49, "N140–H141": 1.6, "Si79–O96": 2.0}}, {"state": "the path's end", "is": "a minimum", "energy_eV": -0.78, "lengths_Å": {"Si79–F138": 1.58, "N140–H139": 1.02, "O96–H141": 0.99, "F138–H139": 2.81, "N140–H141": 1.84, "Si79–O96": 3.01}, "stiff_vibrations_per_cm": [1643, 1657, 3279, 3439, 3554, 3567], "bonded_neighbours_Å": {"Si79": "O70 1.58, O80 1.65, O68 1.65, F138 1.58", "O96": "H141 0.99, Si97 1.64", "F138": "Si79 1.58", "H139": "N140 1.02", "N140": "H143 1.01, H139 1.02, H142 1.02", "H141": "O96 0.99"}, "bader_charges_e": {"Si79": 3.25, "O96": -1.52, "F138": -0.85, "H139": 0.44, "N140": -1.24, "H141": 0.68}, "gap_eV": {"r²SCAN+rVV10": 4.94, "HSE06-D3(BJ)": 5.86}, "dipole_e_Å": -0.04}, {"state": "the surface after the step", "is": "a minimum", "lengths_Å": {"Si79–F138": 1.58}, "bonded_neighbours_Å": {"Si79": "F138 1.58, O70 1.59, O68 1.64, O80 1.64", "F138": "Si79 1.58"}, "bader_charges_e": {"Si79": 3.25, "F138": -0.85}, "gap_eV": {"r²SCAN+rVV10": 5.68, "HSE06-D3(BJ)": 6.56}, "band_edges_from_the_vacuum_eV": {"r²SCAN+rVV10": {"highest_filled": -7.17, "lowest_empty": -1.48}, "HSE06-D3(BJ)": {"highest_filled": -7.84, "lowest_empty": -1.29}}, "dipole_e_Å": -0.16}, {"state": "the first leaving gas", "is": "a molecule of NH₃", "lengths_Å": {"N140–H139": 1.01}, "stiff_vibrations_per_cm": [1663, 1666, 3450, 3572, 3575], "bonded_neighbours_Å": {"H139": "N140 1.01", "N140": "H139 1.01, H142 1.01, H143 1.01"}, "bader_charges_e": {"H139": 0.41, "N140": -1.23}, "homo_lumo_gap_eV": {"r²SCAN+rVV10": 6.2, "HSE06-D3(BJ)": 6.75}}, {"state": "the second leaving gas", "is": "a molecule of SiC₃H₁₀O", "lengths_Å": {"O96–H141": 0.96}, "stiff_vibrations_per_cm": [3851], "bonded_neighbours_Å": {"O96": "H141 0.96, Si97 1.66", "H141": "O96 0.96"}, "bader_charges_e": {"O96": -1.45, "H141": 0.63}, "homo_lumo_gap_eV": {"r²SCAN+rVV10": 6.55, "HSE06-D3(BJ)": 6.94}}]}, "structures": {"about": "Positions in Å of the reacting groups and the atoms that hold them, with the vacuum along +z. The minima and saddles are r²SCAN+rVV10's. The slab is periodic in its plane, so two bonded atoms may be printed a cell apart.", "the path's start": "Si62 13.23 6.11 12.75; O68 11.73 6.09 13.38; O70 9.75 7.06 14.80; Si79 11.27 6.51 14.91; O80 12.19 7.78 15.41; O96 11.44 5.28 15.89; Si97 11.72 4.90 17.49; C98 10.08 4.47 18.26; H99 9.40 5.33 18.23; H100 9.60 3.65 17.71; H101 10.20 4.16 19.30; C102 12.90 3.47 17.50; H103 12.52 2.65 16.88; H104 13.85 3.80 17.07; H105 13.08 3.09 18.51; C106 12.47 6.38 18.34; H107 11.82 7.26 18.27; H108 12.64 6.17 19.40; H109 13.43 6.63 17.88; F138 14.84 5.31 15.78; H139 15.63 5.33 15.16; N140 16.84 5.39 14.25; H141 16.57 5.66 13.31; H142 17.47 6.12 14.60; H143 17.38 4.54 14.17", "saddle 1": "Si62 13.13 6.14 12.72; O68 11.60 6.18 13.27; O70 9.59 7.00 14.84; Si79 11.13 6.54 14.81; O80 12.00 7.81 15.37; O96 11.38 5.25 15.72; Si97 11.62 4.90 17.33; C98 10.08 4.03 17.90; H99 9.23 4.71 17.75; H100 9.89 3.13 17.32; H101 10.12 3.76 18.96; C102 13.14 3.84 17.39; H103 13.04 2.97 16.75; H104 14.00 4.43 17.04; H105 13.38 3.50 18.41; C106 11.85 6.47 18.30; H107 10.98 7.12 18.22; H108 11.99 6.24 19.37; H109 12.73 7.02 17.95; F138 14.37 7.41 16.26; H139 15.33 7.00 15.88; N140 16.42 6.47 15.35; H141 16.20 6.26 14.38; H142 17.26 7.05 15.37; H143 16.67 5.59 15.79", "saddle 2": "Si62 13.23 6.12 12.75; O68 11.69 6.06 13.27; O70 10.01 6.90 14.89; Si79 11.57 6.28 14.93; O80 12.30 7.71 15.47; O96 11.22 5.03 15.99; Si97 11.06 4.95 17.64; C98 9.60 3.88 18.02; H99 8.69 4.43 17.76; H100 9.61 2.96 17.42; H101 9.56 3.60 19.07; C102 12.65 4.18 18.27; H103 12.74 3.13 17.96; H104 13.52 4.72 17.89; H105 12.69 4.19 19.36; C106 10.85 6.66 18.35; H107 9.97 7.14 17.91; H108 10.71 6.61 19.43; H109 11.71 7.29 18.14; F138 13.27 5.55 14.94; H139 13.58 3.58 14.47; N140 12.95 2.98 15.02; H141 12.33 3.65 15.54; H142 12.35 2.42 14.40; H143 13.47 2.38 15.65", "saddle 3": "Si62 13.18 6.13 12.68; O68 11.70 6.20 13.31; O70 9.93 5.82 15.01; Si79 11.54 6.05 15.05; O80 12.19 7.57 15.41; O96 11.57 5.66 16.87; Si97 11.12 6.48 18.25; C98 9.36 7.05 18.14; H99 9.21 7.75 17.31; H100 8.69 6.21 17.96; H101 9.06 7.55 19.06; C102 11.29 5.22 19.63; H103 10.66 4.34 19.45; H104 12.32 4.89 19.77; H105 10.96 5.65 20.58; C106 12.28 7.89 18.60; H107 12.22 8.66 17.82; H108 12.05 8.36 19.56; H109 13.32 7.55 18.64; F138 12.53 4.75 14.98; H139 13.48 3.46 16.71; N140 12.55 3.38 17.13; H141 12.03 4.53 17.05; H142 12.02 2.72 16.55; H143 12.63 3.01 18.07", "the path's end": "Si62 13.20 6.10 12.65; O68 11.67 6.10 13.19; O70 9.87 5.97 15.08; Si79 11.41 6.19 14.82; O80 12.08 7.60 15.35; O96 11.16 5.65 17.77; Si97 10.89 6.76 18.95; C98 9.27 7.57 18.53; H99 9.28 7.99 17.52; H100 8.46 6.84 18.56; H101 9.01 8.37 19.22; C102 10.79 5.92 20.61; H103 10.01 5.16 20.62; H104 11.74 5.43 20.86; H105 10.57 6.63 21.42; C106 12.28 8.01 18.99; H107 12.41 8.49 18.01; H108 12.11 8.80 19.73; H109 13.23 7.53 19.24; F138 12.27 4.98 15.38; H139 14.15 4.37 17.37; N140 13.34 3.87 17.74; H141 11.94 5.05 17.86; H142 12.99 3.31 16.97; H143 13.69 3.23 18.45"}, "notes_on_the_results": {"doubts": ["Si79–O96 parted between intermediate 5 and the path's end, where no saddle was located, so the saddles given are those of other parts of the step."]}, "run_times": ["search for the step's paths with the learned potential PET-MAD and D3(BJ) (143 atoms): 10,524 s on 16 vCPUs (AMD EPYC).", "starts for a second search with the learned potential PET-MAD and D3(BJ) (143 atoms): 713 s on 8 vCPUs (AMD EPYC).", "searches for saddles and their ends with a learned potential, and not DFT (143 atoms): 279 s on one shared H100.", "single points on a second search's paths with the learned potential PET-MAD and D3(BJ) (143 atoms): 450 s on 4 vCPUs (AMD EPYC).", "search for the lowest product with the learned potential PET-MAD and D3(BJ), 2 runs (139 to 143 atoms): 370 to 623 s each on 16 vCPUs (AMD EPYC, Intel Xeon).", "first guesses at the step's saddles with the learned potential PET-MAD and D3(BJ) (139 atoms): 619 s on 16 vCPUs (AMD EPYC).", "relaxations with a learned potential, and not DFT (124 atoms): 22 s on one shared H100.", "checks of the proposed structures with the learned potential PET-MAD and D3(BJ) (139 atoms): 121 s on 8 vCPUs (Intel Xeon).", "search for adsorbed complexes with the learned potential PET-MAD and D3(BJ), 2 runs (143 atoms): 1,035 to 1,583 s each on 16 vCPUs (AMD EPYC).", "single points of a molecule or a capped cluster in HSE06-D3(BJ), ωB97M-V, r²SCAN+rVV10, in a triple-zeta basis, in PySCF, 8 runs (28 to 34 atoms): 276 to 466 s each on 16 vCPUs (AMD EPYC, Intel Xeon).", "single points of a molecule or a capped cluster in HSE06-D3(BJ), ωB97M-V, r²SCAN+rVV10, in a triple-zeta basis, in PySCF, 5 runs (2 to 15 atoms): 10 to 127 s each on 8 vCPUs (AMD EPYC, Intel Xeon)."]}